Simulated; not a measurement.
{"formula": "Cu4NiGe2S7", "space_group": "C2", "property": "altermagnetism and spin splitting", "method": {"name": "r²SCAN", "program": "dft", "known_error": "Its classing of a given order agreed with a second analysis for all 137 antiferromagnets in our tests, so it is as sure as the calculated order and structure."}, "notes": ["The remaining notes are on the crystal's structure and ground state.", "r²SCAN can give a metal moments that are too large, or that the real one lacks, and can choose the wrong order."], "caution": "The crystal's structure or ground state is in some doubt; see the notes after the results.", "structure": {"cell": {"a": 11.813, "b": 5.216, "c": 8.294, "beta": 99.04}, "sites": [["Cu", "4c", 0.14, 0, 0.4286], ["Cu", "4c", 0.2041, 0.4965, 0.1426], ["Ni", "2a", 0, 0.9638, 0], ["Ge", "4c", 0.0776, 0.4753, 0.7199], ["S", "2b", 0, 0.7329, 0.5], ["S", "4c", 0.0651, 0.2354, 0.208], ["S", "4c", 0.1484, 0.7491, 0.921], ["S", "4c", 0.2183, 0.2456, 0.6426]], "relaxed_in": "r²SCAN", "starting_structure": "a calculated one from the Materials Project"}, "values": {"is_altermagnet": false, "largest_spin_moment_within_a_sphere_μB": 1.2}, "ground_state": {"method": "r²SCAN", "program": "dft", "energy_above_hull_meV_per_atom": 9, "magnetic_order": "antiferromagnetic"}, "notes_on_the_results": {"notes": ["In the calculated order, spins are parallel out to 5.22 Å, and opposed in all of the Ni–Ni pairs at 6.46 Å and in all at 8.29 Å. The real crystal's pattern can be another.", "It isn't an altermagnet, since a translation takes one spin's atoms to the other's, which makes the two spins' bands the same at every k-point. None of the orders that were searched is one.", "The remaining notes are on the crystal's structure and ground state.", "The ground state's bands, in r²SCAN, touch or overlap only slightly, and that functional can close a real gap."]}}